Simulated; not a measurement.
{"formula": "BiCuF5", "space_group": "C2/c", "property": "Bader charges", "method": {"name": "r²SCAN+U (U = 3 eV on Cu), with Bader's analysis of the density", "program": "our DFT code", "known_error": "In our tests on over 100 crystals, our DFT code's and VASP's mean charges of an element differed by 0.01 e in the median, and by about 0.3 e at most, in perchlorates, where our DFT code's match a calculation with all the electrons."}, "notes": ["A Bader charge is not an oxidation state: in a salt it's usually smaller, and in an alloy it also counts how the atoms share the space.", "Our own script averages the atoms' charges, and gives any maximum of the density on a bond between two like atoms of a non-metal or metalloid to those atoms.", "The values leave out spin–orbit coupling.", "The remaining notes are on the crystal's structure and ground state.", "In our tests on five chlorides and bromides, the gap in r²SCAN with a U was up to 1.5 eV too narrow. We have tested no fluoride, whose gap may be several eV too narrow.", "r²SCAN+U can choose the wrong magnetic order, or give one to a crystal that really has none.", "Where Cu is beyond divalent, the gap and the moments can be false: r²SCAN with a U gave both to LaCuO₃, whose films are paramagnetic metals (Wang et al., arXiv:2504.07369, 2025)."], "structure": {"cell": {"a": 8.989, "b": 7.06, "c": 7.48, "beta": 114.54}, "sites": [["Bi", "4e", 0, 0.4442, 0.25], ["Cu", "4a", 0, 0, 0], ["F", "4e", 0, 0.0928, 0.25], ["F", "8f", 0.0045, 0.318, 0.9505], ["F", "8f", 0.2295, 0.0132, 0.6182]], "relaxed_in": "r²SCAN+U (U = 3 eV on Cu)", "starting_structure": "a calculated one from the Alexandria database"}, "values": {"mean_charges_e": {"Bi": 2.3, "Cu": 1.47, "F": -0.75}, "mean_basin_volumes_Å3": {"Bi": 17.0, "Cu": 9.3, "F": 15.9}}, "ground_state": {"method": "r²SCAN+U", "program": "our DFT code", "energy_above_hull_meV_per_atom": 55, "magnetic_order": "antiferromagnetic"}, "run_times": {"this_property": ["Our DFT code, r²SCAN+U single point with Bader charges (14 atoms, 243 k-points, spin-polarised): 49 s on 16 vCPUs (AMD EPYC)."]}}